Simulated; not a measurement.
{"formula": "LiMo2O4", "space_group": "C2/c", "property": "altermagnetism and spin splitting", "method": {"name": "r²SCAN+U (U = 2.7 eV on Mo)", "program": "our DFT code", "known_error": "Its classing of a given order agreed with a second analysis for all 137 antiferromagnets in our tests, so it is as sure as the calculated order and structure."}, "notes": ["These values belong to the calculated collinear order, which may well not be the real one, and another order would have others.", "The remaining notes are on the crystal's structure and ground state.", "In r²SCAN+U, our DFT code puts Mo₂O₃, of which our lists have no measured sample, 0.2 eV per Mo below a mixture of Mo and MoO₂, with the metal at its fitted energy. VASP, whose U acts on other orbitals, puts it 0.1 eV above. So the energy of a reaction in which trivalent Mo changes its valence is unsure by a few tenths of an eV per Mo, which can bear on the energy above the hull.", "The gap in r²SCAN+U may be too narrow, but a U on Mo or W can also open a gap in a crystal that is really a metal.", "r²SCAN+U can choose the wrong magnetic order, or give one to a crystal that really has none."], "caution": "The crystal's structure or ground state is in some doubt; see the notes after the results.", "structure": {"cell": {"a": 8.701, "b": 8.674, "c": 6.09, "beta": 133.53}, "sites": [["Li", "4e", 0, 0.381, 0.25], ["Mo", "4a", 0, 0, 0], ["Mo", "4c", 0.25, 0.25, 0], ["O", "8f", -0.0062, 0.2458, 0.5221], ["O", "8f", 0.2354, 0.0169, 0.9814]], "relaxed_in": "r²SCAN+U (U = 2.7 eV on Mo)", "starting_structure": "a calculated one from the Materials Project"}, "values": {"is_altermagnet": false, "largest_spin_moment_within_a_sphere_μB": 1.68, "best_other_order_less_best_altermagnet_meV_per_magnetic_atom": -2.3}, "ground_state": {"method": "r²SCAN+U", "program": "our DFT code", "energy_above_hull_meV_per_atom": 33, "magnetic_order": "antiferromagnetic"}, "notes_on_the_results": {"notes": ["In the calculated order, spins are opposed in all of the Mo1–Mo1 pairs at 3.05 Å and in half of the Mo1–Mo2 pairs at 3.07 Å. An element's sites are numbered as they come in the structure. The real crystal's pattern can be another.", "It isn't an altermagnet, since a translation takes one spin's atoms to the other's, which makes the two spins' bands the same at every k-point. Of the orders that were searched, the best altermagnet lies 2.3 meV per Mo higher.", "The remaining notes are on the crystal's structure and ground state.", "The crystal's structure is within 0.1 Å of space group Imma.", "Another structure of this formula, one built by analogy with a form of LiCr₂O₄, in space group Pnma, lies 19 meV per atom below the crystal.", "In its magnetic order, a distortion shifts atoms by up to 0.05 Å, which is averaged out in the structure that is given.", "A U works against bonds between atoms of Mo or W, and favours moments in their place. In this crystal, atoms of Mo or W have moments, and their polyhedra share edges or faces. Not all such neighbours really bond. But if these do, their moments, their couplings and the gap may be false, and a form with shorter bonds may be more stable. An oxide may also seem much more stable than it is: of 36 with such moments, the U lowered the energy above the hull in 28, and by over 100 meV per atom in 11."]}}